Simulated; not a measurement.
{"formula": "Ba3YFe2O9", "space_group": "P-3m1", "property": "band gap", "method": {"name": "HSE06, without phonons or spin–orbit coupling", "program": "dft", "known_error": "In our tests HSE06 and r²SCAN disagreed on which magnets are half-metals, as on Co₂MnSi and Co₂FeSi, and we have no test of one spin's gap against measurement."}, "notes": ["HSE06 exaggerates a metal's splitting of the spins, and can make a half-metal of one that really has no such gap, or no moments.", "The calculation keeps the crystal's symmetry, so it could miss a gap that needs orbitals or charges to order, or atoms to pair.", "The remaining notes are on the crystal's structure and ground state.", "r²SCAN+U can choose the wrong magnetic order, or give one to a crystal that really has none."], "caution": "The crystal's structure or ground state is in some doubt; see the notes after the results.", "structure": {"cell": {"a": 5.745, "c": 7.072}, "sites": [["Ba", "1a", 0, 0, 0], ["Ba", "2d", "1/3", "2/3", 0.3193], ["Y", "1b", 0, 0, 0.5], ["Fe", "2d", "1/3", "2/3", 0.836], ["O", "3e", 0.5, 0, 0], ["O", "6i", 0.1782, 0.8218, 0.6855]], "relaxed_in": "r²SCAN+U (U = 2.5 eV on Fe)", "starting_structure": "a calculated one from the Alexandria database"}, "values": {"band_gap_eV": 0.0, "gap_of_one_spin_eV": 2.64, "sizes_of_the_largest_moments_within_atomic_spheres_μB": {"Fe": 3.29}}, "ground_state": {"method": "r²SCAN+U", "program": "dft", "energy_above_hull_meV_per_atom": 50, "band_gap_eV": 0.0, "magnetic_order": "ferromagnetic"}, "notes_on_the_results": {"notes": ["It is a half-metal in HSE06: the minority spin has a gap of 2.64 eV, with the Fermi level about 0.6 eV above the gap's lower edge.", "In r²SCAN+U it is a half-metal too.", "The remaining notes are on the crystal's structure and ground state.", "Another structure of this formula, one built by analogy with a form of Ba₃YRu₂O₉, in space group Cmc2_1, lies 48 meV per atom below the crystal.", "The Fe ions lie on a symmetry axis and, by a rough count from the net moment, may have their d level partly filled, and no run started from a Jahn–Teller distortion that alternates from ion to ion. So r²SCAN+U could have missed a gap that needs such a distortion, or an order of the orbitals or charges.", "The crystal comes out as a metal with its U, which suits insulators: a U favours moments, and an order of charges or orbitals that would open a gap can be missed."]}, "run_times": {"this_property": ["HSE06 single point with band energies, 2 runs (15 atoms, 100 k-points, bands at 7 k-points, spin-polarised): 53 to 81 s each on 16 vCPUs (AMD EPYC).", "PBEsol+U single point, 6 runs (15 atoms, 18 k-points, spin-polarised): 7 to 23 s each on 4 vCPUs (Intel Xeon), summing to 94 s.", "PBEsol+U search for the lowest filling of the orbitals (15 atoms, 18 k-points, spin-polarised, light settings): 93 s on 4 vCPUs (Intel Xeon).", "Together these used 48 vCPU-minutes."]}}